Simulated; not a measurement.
{"formula": "CaTaF7", "space_group": "P2_1/m", "property": "infrared spectrum", "method": {"name": "r²SCAN, from the harmonic vibrations at Γ and the Born charges", "program": "dft", "known_error": "In our tests of r²SCAN on 200 measured infrared and Raman lines of 41 crystals, half of the frequencies were within 1.6% and nine in ten within 7%, soft ones worst, but no intensity was compared with a measurement."}, "notes": ["By symmetry, the optical modes are 16Ag + 11Bg, seen in Raman spectra alone; and 10Au + 14Bu, seen in infrared spectra alone.", "Only a few kinds of bond are examined in naming a mode's motion, so it may also stretch others.", "The lines are at their harmonic, transverse frequencies. Stability away from Γ wasn't calculated. Intensities are areas, averaged over directions and for a mole of the formula as it's written. A relative one has the largest as 100, and is null where symmetry forbids the line. Brackets give the direction of the field that is absorbed. Only the main shares of the kinetic energy are given.", "The values leave out spin–orbit coupling.", "The remaining notes are on the crystal's structure and ground state.", "The gap of a halide in r²SCAN is typically 25 to 35% too narrow, by our tests."], "caution": "Some of these results are doubtful; see the notes after them.", "values": {"infrared_active_lines": 24, "strongest_line_cm-1": 493, "its_intensity_km_per_mol": 456, "total_intensity_km_per_mol": 2745, "highest_polar_longitudinal_frequency_cm-1": 669, "lines": [{"frequency_cm-1": 62, "symmetry": "Bg", "relative_intensity": null, "raman_active": true, "kinetic_energy": "F 65%, Ta 30%"}, {"frequency_cm-1": 70, "symmetry": "Ag", "relative_intensity": null, "raman_active": true, "kinetic_energy": "Ta 59%, F 38%", "motion": "shifts TaF₇ groups"}, {"frequency_cm-1": 90, "symmetry": "Ag", "relative_intensity": null, "raman_active": true, "kinetic_energy": "Ta 56%, F 35%", "motion": "shifts TaF₇ groups"}, {"frequency_cm-1": 93, "symmetry": "Bg", "relative_intensity": null, "raman_active": true, "kinetic_energy": "F 70%, Ta 22%", "motion": "turns TaF₇ groups"}, {"frequency_cm-1": 103, "symmetry": "Au (∥ b)", "relative_intensity": 0, "raman_active": false, "kinetic_energy": "F 99%", "motion": "turns TaF₇ groups"}, {"frequency_cm-1": 115, "symmetry": "Ag", "relative_intensity": null, "raman_active": true, "kinetic_energy": "F 80%", "motion": "turns TaF₇ groups"}, {"frequency_cm-1": 121, "symmetry": "Au (∥ b)", "relative_intensity": 31, "raman_active": false, "kinetic_energy": "F 63%, Ca 37%"}, {"frequency_cm-1": 121, "symmetry": "Bu (⊥ b)", "relative_intensity": 6, "raman_active": false, "kinetic_energy": "F 90%", "motion": "turns TaF₇ groups"}, {"frequency_cm-1": 129, "symmetry": "Bg", "relative_intensity": null, "raman_active": true, "kinetic_energy": "F 90%", "motion": "turns TaF₇ groups"}, {"frequency_cm-1": 138, "symmetry": "Ag", "relative_intensity": null, "raman_active": true, "kinetic_energy": "F 56%, Ca 42%"}, {"frequency_cm-1": 145, "symmetry": "Bg", "relative_intensity": null, "raman_active": true, "kinetic_energy": "Ca 58%, F 41%"}, {"frequency_cm-1": 146, "symmetry": "Au (∥ b)", "relative_intensity": 25, "raman_active": false, "kinetic_energy": "F 51%, Ca 46%"}, {"frequency_cm-1": 150, "symmetry": "Ag", "relative_intensity": null, "raman_active": true, "kinetic_energy": "Ca 53%, F 47%"}, {"frequency_cm-1": 151, "symmetry": "Bu (⊥ b)", "relative_intensity": 65, "raman_active": false, "kinetic_energy": "Ca 83%, F 15%"}, {"frequency_cm-1": 163, "symmetry": "Bg", "relative_intensity": null, "raman_active": true, "kinetic_energy": "F 74%, Ta 17%"}, {"frequency_cm-1": 165, "symmetry": "Au (∥ b)", "relative_intensity": 1, "raman_active": false, "kinetic_energy": "F 94%", "motion": "turns TaF₇ groups"}, {"frequency_cm-1": 180, "symmetry": "Bu (⊥ b)", "relative_intensity": 3, "raman_active": false, "kinetic_energy": "F 92%", "motion": "bends TaF₇ groups"}, {"frequency_cm-1": 206, "symmetry": "Bu (⊥ b)", "relative_intensity": 81, "raman_active": false, "kinetic_energy": "Ca 64%, F 36%"}, {"frequency_cm-1": 207, "symmetry": "Ag", "relative_intensity": null, "raman_active": true, "kinetic_energy": "Ca 67%, F 31%"}, {"frequency_cm-1": 254, "symmetry": "Bg", "relative_intensity": null, "raman_active": true, "kinetic_energy": "F 99%", "motion": "bends TaF₇ groups"}, {"frequency_cm-1": 257, "symmetry": "Au (∥ b)", "relative_intensity": 27, "raman_active": false, "kinetic_energy": "F 70%, Ta 30%", "motion": "bends TaF₇ groups"}, {"frequency_cm-1": 262, "symmetry": "Ag", "relative_intensity": null, "raman_active": true, "kinetic_energy": "F 77%, Ta 21%", "motion": "bends TaF₇ groups"}, {"frequency_cm-1": 268, "symmetry": "Bu (⊥ b)", "relative_intensity": 25, "raman_active": false, "kinetic_energy": "F 67%, Ta 31%", "motion": "bends TaF₇ groups"}, {"frequency_cm-1": 275, "symmetry": "Bg", "relative_intensity": null, "raman_active": true, "kinetic_energy": "F 95%", "motion": "bends TaF₇ groups"}, {"frequency_cm-1": 291, "symmetry": "Bu (⊥ b)", "relative_intensity": 12, "raman_active": false, "kinetic_energy": "F 57%, Ta 32%", "motion": "bends TaF₇ groups"}, {"frequency_cm-1": 294, "symmetry": "Ag", "relative_intensity": null, "raman_active": true, "kinetic_energy": "F 94%", "motion": "bends TaF₇ groups"}, {"frequency_cm-1": 304, "symmetry": "Au (∥ b)", "relative_intensity": 0, "raman_active": false, "kinetic_energy": "F 100%", "motion": "bends TaF₇ groups"}, {"frequency_cm-1": 309, "symmetry": "Au (∥ b)", "relative_intensity": 0, "raman_active": false, "kinetic_energy": "F 99%", "motion": "bends TaF₇ groups"}, {"frequency_cm-1": 318, "symmetry": "Ag", "relative_intensity": null, "raman_active": true, "kinetic_energy": "F 95%", "motion": "bends TaF₇ groups"}, {"frequency_cm-1": 331, "symmetry": "Bg", "relative_intensity": null, "raman_active": true, "kinetic_energy": "F 85%", "motion": "bends TaF₇ groups"}, {"frequency_cm-1": 331, "symmetry": "Bu (⊥ b)", "relative_intensity": 2, "raman_active": false, "kinetic_energy": "F 94%", "motion": "bends TaF₇ groups"}, {"frequency_cm-1": 342, "symmetry": "Au (∥ b)", "relative_intensity": 6, "raman_active": false, "kinetic_energy": "F 99%", "motion": "bends TaF₇ groups"}, {"frequency_cm-1": 342, "symmetry": "Ag", "relative_intensity": null, "raman_active": true, "kinetic_energy": "F 75%, Ta 18%", "motion": "bends TaF₇ groups"}, {"frequency_cm-1": 347, "symmetry": "Bu (⊥ b)", "relative_intensity": 10, "raman_active": false, "kinetic_energy": "F 98%", "motion": "bends TaF₇ groups"}, {"frequency_cm-1": 385, "symmetry": "Bu (⊥ b)", "relative_intensity": 2, "raman_active": false, "kinetic_energy": "F 98%", "motion": "bends TaF₇ groups"}, {"frequency_cm-1": 392, "symmetry": "Bg", "relative_intensity": null, "raman_active": true, "kinetic_energy": "F 99%", "motion": "bends TaF₇ groups"}, {"frequency_cm-1": 395, "symmetry": "Ag", "relative_intensity": null, "raman_active": true, "kinetic_energy": "F 99%", "motion": "bends TaF₇ groups"}, {"frequency_cm-1": 429, "symmetry": "Au (∥ b)", "relative_intensity": 14, "raman_active": false, "kinetic_energy": "F 99%", "motion": "stretches Ta–F antisymmetrically"}, {"frequency_cm-1": 456, "symmetry": "Bu (⊥ b)", "relative_intensity": 2, "raman_active": false, "kinetic_energy": "F 100%", "motion": "stretches Ta–F antisymmetrically"}, {"frequency_cm-1": 463, "symmetry": "Ag", "relative_intensity": null, "raman_active": true, "kinetic_energy": "F 98%", "motion": "stretches Ta–F antisymmetrically"}, {"frequency_cm-1": 479, "symmetry": "Bg", "relative_intensity": null, "raman_active": true, "kinetic_energy": "F 98%", "motion": "stretches Ta–F antisymmetrically"}, {"frequency_cm-1": 485, "symmetry": "Ag", "relative_intensity": null, "raman_active": true, "kinetic_energy": "F 99%", "motion": "stretches Ta–F antisymmetrically"}, {"frequency_cm-1": 493, "symmetry": "Bu (⊥ b)", "relative_intensity": 100, "raman_active": false, "kinetic_energy": "F 89%", "motion": "stretches Ta–F antisymmetrically"}, {"frequency_cm-1": 503, "symmetry": "Bu (⊥ b)", "relative_intensity": 42, "raman_active": false, "kinetic_energy": "F 96%", "motion": "stretches Ta–F antisymmetrically"}, {"frequency_cm-1": 520, "symmetry": "Ag", "relative_intensity": null, "raman_active": true, "kinetic_energy": "F 88%", "motion": "stretches Ta–F antisymmetrically"}, {"frequency_cm-1": 566, "symmetry": "Ag", "relative_intensity": null, "raman_active": true, "kinetic_energy": "F 88%", "motion": "stretches Ta–F antisymmetrically"}, {"frequency_cm-1": 568, "symmetry": "Au (∥ b)", "relative_intensity": 84, "raman_active": false, "kinetic_energy": "F 89%", "motion": "stretches Ta–F antisymmetrically"}, {"frequency_cm-1": 587, "symmetry": "Bg", "relative_intensity": null, "raman_active": true, "kinetic_energy": "F 83%, Ta 15%", "motion": "stretches Ta–F antisymmetrically"}, {"frequency_cm-1": 600, "symmetry": "Bu (⊥ b)", "relative_intensity": 58, "raman_active": false, "kinetic_energy": "F 91%", "motion": "stretches Ta–F antisymmetrically"}, {"frequency_cm-1": 656, "symmetry": "Bu (⊥ b)", "relative_intensity": 4, "raman_active": false, "kinetic_energy": "F 100%", "motion": "stretches Ta–F symmetrically"}, {"frequency_cm-1": 667, "symmetry": "Ag", "relative_intensity": null, "raman_active": true, "kinetic_energy": "F 100%", "motion": "stretches Ta–F symmetrically"}]}, "structure": {"cell": {"a": 4.758, "b": 7.04, "c": 6.505, "beta": 94.57}, "sites": [["Ca", "2e", 0.028, 0.25, 0.3208], ["Ta", "2e", 0.4762, 0.25, 0.7805], ["F", "2e", 0.1734, 0.25, 0.9576], ["F", "2e", 0.6041, 0.25, 0.4982], ["F", "2e", 0.6684, 0.25, 0.0602], ["F", "4f", 0.1942, 0.0753, 0.6316], ["F", "4f", 0.3125, 0.5184, 0.2159]], "relaxed_in": "r²SCAN", "starting_structure": "a guess, made by putting other elements into another crystal's structure, and relaxing or resizing it with learned potentials"}, "ground_state": {"method": "r²SCAN", "program": "dft", "energy_above_hull_meV_per_atom": 14, "magnetic_order": "none"}, "notes_on_the_results": {"notes": ["The second strongest line, at 568 cm⁻¹, is 84% as strong as the strongest, so a small error could make them change places.", "The Born charges, as means over directions and each element's atoms, are 2.72 for Ca, 5.11 for Ta and −1.12 for F. A line's dipole needn't follow from the mean Born charges, since their principal values run from −2.18 to −0.57 for F.", "The remaining notes are on the crystal's structure and ground state.", "The crystal lies 14 meV per atom above another structure of this formula, one from the Materials Project in space group P2_1/c."]}, "run_times": {"this_property": ["r²SCAN DFPT Γ-point phonons, permittivity and Born charges with their ground state (18 atoms, 48 k-points, further k-points of its own for the field's response): 45 s on 16 vCPUs (Intel Xeon)."]}}